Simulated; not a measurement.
{"series": "on bare Si(100), with buckled dimers (p(2×2)): SiH₂L₂ dissociates at its bond to L", "what_changes": "the ligand L", "about": "These values are gathered from the members' own records, and the series may have further members that aren't given here. A pair of members is compared in the methods that have both. The methods disagree on it if two put it in opposite orders, each by more than any stated margin, and it's otherwise too close to tell if one is within that margin. Signs are counted likewise. A percentage is null where the mean size is within the margin. Agreement between methods doesn't show that they're right.", "quantities": [{"quantity": "the barrier from the lowest earlier minimum on the surface to the saddle, in eV", "methods_and_checks": ["Plane-wave PAW DFT on slabs in VASP 6.6.1, with no zero-point terms. A learned potential proposed the structures, r²SCAN+rVV10 converged them, and any other method is a single point on those. This sort of step missed our check against measurements. Against 2 measured activation energies of water's and methanol's sticking on Si(001), with zero-point terms added, r²SCAN+rVV10 was off by 0.45 eV on average (123% of their mean size), and too low in each. On the same structures the error was 0.27 eV (74%) in HSE06-D3(BJ), 0.33 eV (92%) in rev-vdW-DF2, 0.15 eV (40%) in RPBE. An apparent activation energy of sticking is only a rough measure of the saddle's energy from the gas. No precursor was checked. These checks, and any counts of repeated searches, are from calculations in our DFT code, another code. On our DFT code's structures for 81 cases, VASP's barriers and energies differed from that code's by a mean 0.016 eV in r²SCAN+rVV10 (1.4% of their mean size), by 0.009 eV or less in HSE06-D3(BJ) and RPBE (under 1%), and by 0.031 eV in rev-vdW-DF2 (3%). In the 38 quickest of 64 cases that were repeated whole, r²SCAN+rVV10's values differed by a median 0.013 eV (1%). But three of those searches ended with another path or site, and had values up to fourfold, or 1.5 eV, apart. RPBE has no dispersion term, so can put a state that dispersion binds, as it does a large adsorbed molecule, far too high. The methods' agreement is therefore also counted without it."], "members": [{"member": "Cl", "note": "Its own record lists a doubt.", "r²SCAN+rVV10": 0.07, "HSE06-D3(BJ)": 0.05, "rev-vdW-DF2": 0.08, "RPBE": 0.11}, {"member": "I", "note": "A path with no barrier was found."}, {"member": "NEt₂", "note": "Its value was withheld."}, {"member": "NHtBu", "note": "Its own record lists a doubt.", "r²SCAN+rVV10": 0.48, "HSE06-D3(BJ)": 0.54, "rev-vdW-DF2": 0.47, "RPBE": 0.02}], "agreement": {"margin": 0.03, "all methods but RPBE": {"on_each_member's_sign": {"agree": 2, "disagree": 0}, "on_each_pair's_order": {"agree": 1, "disagree": 0}}, "all methods": {"on_each_member's_sign": {"agree": 1, "disagree": 0, "too_close_to_tell": 1}, "on_each_pair's_order": {"agree": 0, "disagree": 1}}, "HSE06-D3(BJ) against r²SCAN+rVV10": {"on_each_member's_sign": {"agree": 2, "disagree": 0}, "on_each_pair's_order": {"agree": 1, "disagree": 0}, "mean_difference": 0.02, "mean_absolute_difference_as_percent_of_the_mean_size": 14.5, "mean_absolute_difference_in_changes_between_members_as_percent_of_their_mean_size": 19.5}, "rev-vdW-DF2 against r²SCAN+rVV10": {"on_each_member's_sign": {"agree": 2, "disagree": 0}, "on_each_pair's_order": {"agree": 1, "disagree": 0}, "mean_difference": 0.0, "mean_absolute_difference_as_percent_of_the_mean_size": 3.6, "mean_absolute_difference_in_changes_between_members_as_percent_of_their_mean_size": 4.9}, "RPBE against r²SCAN+rVV10": {"on_each_member's_sign": {"agree": 1, "disagree": 0, "too_close_to_tell": 1}, "on_each_pair's_order": {"agree": 0, "disagree": 1}, "mean_difference": -0.21, "mean_absolute_difference_as_percent_of_the_mean_size": 90.9, "mean_absolute_difference_in_changes_between_members_as_percent_of_their_mean_size": 122.0}}}, {"quantity": "the largest rise on the whole way from the reactants to the products, any desorption included, in eV", "methods_and_checks": ["Plane-wave PAW DFT on slabs in VASP 6.6.1, with no zero-point terms. A learned potential proposed the structures, r²SCAN+rVV10 converged them, and any other method is a single point on those. This sort of step missed our check against measurements. Against 2 measured activation energies of water's and methanol's sticking on Si(001), with zero-point terms added, r²SCAN+rVV10 was off by 0.45 eV on average (123% of their mean size), and too low in each. On the same structures the error was 0.27 eV (74%) in HSE06-D3(BJ), 0.33 eV (92%) in rev-vdW-DF2, 0.15 eV (40%) in RPBE. An apparent activation energy of sticking is only a rough measure of the saddle's energy from the gas. No precursor was checked. These checks, and any counts of repeated searches, are from calculations in our DFT code, another code. On our DFT code's structures for 81 cases, VASP's barriers and energies differed from that code's by a mean 0.016 eV in r²SCAN+rVV10 (1.4% of their mean size), by 0.009 eV or less in HSE06-D3(BJ) and RPBE (under 1%), and by 0.031 eV in rev-vdW-DF2 (3%). In the 38 quickest of 64 cases that were repeated whole, r²SCAN+rVV10's values differed by a median 0.013 eV (1%). But three of those searches ended with another path or site, and had values up to fourfold, or 1.5 eV, apart. RPBE has no dispersion term, so can put a state that dispersion binds, as it does a large adsorbed molecule, far too high. The methods' agreement is therefore also counted without it."], "members": [{"member": "Cl", "note": "Its own record lists a doubt.", "r²SCAN+rVV10": 0.07, "HSE06-D3(BJ)": 0.05, "rev-vdW-DF2": 0.08, "RPBE": 0.21}, {"member": "I", "note": "A path with no barrier was found. The rise from the adsorbed complex is unknown."}, {"member": "NEt₂", "note": "Its value was withheld."}, {"member": "NHtBu", "note": "Its own record lists a doubt.", "r²SCAN+rVV10": 0.48, "HSE06-D3(BJ)": 0.54, "rev-vdW-DF2": 0.47, "RPBE": 0.4}], "agreement": {"margin": 0.03, "all methods but RPBE": {"on_each_member's_sign": {"agree": 2, "disagree": 0}, "on_each_pair's_order": {"agree": 1, "disagree": 0}}, "all methods": {"on_each_member's_sign": {"agree": 2, "disagree": 0}, "on_each_pair's_order": {"agree": 1, "disagree": 0}}, "HSE06-D3(BJ) against r²SCAN+rVV10": {"on_each_member's_sign": {"agree": 2, "disagree": 0}, "on_each_pair's_order": {"agree": 1, "disagree": 0}, "mean_difference": 0.02, "mean_absolute_difference_as_percent_of_the_mean_size": 14.5, "mean_absolute_difference_in_changes_between_members_as_percent_of_their_mean_size": 19.5}, "rev-vdW-DF2 against r²SCAN+rVV10": {"on_each_member's_sign": {"agree": 2, "disagree": 0}, "on_each_pair's_order": {"agree": 1, "disagree": 0}, "mean_difference": 0.0, "mean_absolute_difference_as_percent_of_the_mean_size": 3.6, "mean_absolute_difference_in_changes_between_members_as_percent_of_their_mean_size": 4.9}, "RPBE against r²SCAN+rVV10": {"on_each_member's_sign": {"agree": 2, "disagree": 0}, "on_each_pair's_order": {"agree": 1, "disagree": 0}, "mean_difference": 0.03, "mean_absolute_difference_as_percent_of_the_mean_size": 40.0, "mean_absolute_difference_in_changes_between_members_as_percent_of_their_mean_size": 53.7}}}, {"quantity": "the saddle's energy from the gas, in eV", "methods_and_checks": ["Plane-wave PAW DFT on slabs in VASP 6.6.1, with no zero-point terms. A learned potential proposed the structures, r²SCAN+rVV10 converged them, and any other method is a single point on those. This sort of step missed our check against measurements. Against 2 measured activation energies of water's and methanol's sticking on Si(001), with zero-point terms added, r²SCAN+rVV10 was off by 0.45 eV on average (123% of their mean size), and too low in each. On the same structures the error was 0.27 eV (74%) in HSE06-D3(BJ), 0.33 eV (92%) in rev-vdW-DF2, 0.15 eV (40%) in RPBE. An apparent activation energy of sticking is only a rough measure of the saddle's energy from the gas. No precursor was checked. These checks, and any counts of repeated searches, are from calculations in our DFT code, another code. On our DFT code's structures for 81 cases, VASP's barriers and energies differed from that code's by a mean 0.016 eV in r²SCAN+rVV10 (1.4% of their mean size), by 0.009 eV or less in HSE06-D3(BJ) and RPBE (under 1%), and by 0.031 eV in rev-vdW-DF2 (3%). In the 38 quickest of 64 cases that were repeated whole, r²SCAN+rVV10's values differed by a median 0.013 eV (1%). But three of those searches ended with another path or site, and had values up to fourfold, or 1.5 eV, apart. RPBE has no dispersion term, so can put a state that dispersion binds, as it does a large adsorbed molecule, far too high. The methods' agreement is therefore also counted without it."], "members": [{"member": "Cl", "note": "Its own record lists a doubt.", "r²SCAN+rVV10": -0.4, "HSE06-D3(BJ)": -0.54, "rev-vdW-DF2": -0.39, "RPBE": 0.21}, {"member": "I", "note": "A path with no barrier was found."}, {"member": "NEt₂", "note": "Its value was withheld."}, {"member": "NHtBu", "note": "Its own record lists a doubt.", "r²SCAN+rVV10": -1.5, "HSE06-D3(BJ)": -1.67, "rev-vdW-DF2": -1.43, "RPBE": 0.24}], "agreement": {"margin": 0.03, "all methods but RPBE": {"on_each_member's_sign": {"agree": 2, "disagree": 0}, "on_each_pair's_order": {"agree": 1, "disagree": 0}}, "all methods": {"on_each_member's_sign": {"agree": 0, "disagree": 2}, "on_each_pair's_order": {"agree": 0, "disagree": 0, "too_close_to_tell": 1}}, "HSE06-D3(BJ) against r²SCAN+rVV10": {"on_each_member's_sign": {"agree": 2, "disagree": 0}, "on_each_pair's_order": {"agree": 1, "disagree": 0}, "mean_difference": -0.155, "mean_absolute_difference_as_percent_of_the_mean_size": 16.3, "mean_absolute_difference_in_changes_between_members_as_percent_of_their_mean_size": 2.7}, "rev-vdW-DF2 against r²SCAN+rVV10": {"on_each_member's_sign": {"agree": 2, "disagree": 0}, "on_each_pair's_order": {"agree": 1, "disagree": 0}, "mean_difference": 0.04, "mean_absolute_difference_as_percent_of_the_mean_size": 4.2, "mean_absolute_difference_in_changes_between_members_as_percent_of_their_mean_size": 5.5}, "RPBE against r²SCAN+rVV10": {"on_each_member's_sign": {"agree": 0, "disagree": 2}, "on_each_pair's_order": {"agree": 0, "disagree": 0, "too_close_to_tell": 1}, "mean_difference": 1.18, "mean_absolute_difference_as_percent_of_the_mean_size": 123.7, "mean_absolute_difference_in_changes_between_members_as_percent_of_their_mean_size": 102.7}}}, {"quantity": "the adsorption energy, in eV", "methods_and_checks": ["Plane-wave PAW DFT on slabs in VASP 6.6.1, with no zero-point terms. A learned potential proposed the structures, r²SCAN+rVV10 converged them, and any other method is a single point on those. This sort of step missed our check against measurements. Against 2 measured activation energies of water's and methanol's sticking on Si(001), with zero-point terms added, r²SCAN+rVV10 was off by 0.45 eV on average (123% of their mean size), and too low in each. On the same structures the error was 0.27 eV (74%) in HSE06-D3(BJ), 0.33 eV (92%) in rev-vdW-DF2, 0.15 eV (40%) in RPBE. An apparent activation energy of sticking is only a rough measure of the saddle's energy from the gas. No precursor was checked. These checks, and any counts of repeated searches, are from calculations in our DFT code, another code. On our DFT code's structures for 81 cases, VASP's barriers and energies differed from that code's by a mean 0.016 eV in r²SCAN+rVV10 (1.4% of their mean size), by 0.009 eV or less in HSE06-D3(BJ) and RPBE (under 1%), and by 0.031 eV in rev-vdW-DF2 (3%). In the 38 quickest of 64 cases that were repeated whole, r²SCAN+rVV10's values differed by a median 0.013 eV (1%). But three of those searches ended with another path or site, and had values up to fourfold, or 1.5 eV, apart. RPBE has no dispersion term, so can put a state that dispersion binds, as it does a large adsorbed molecule, far too high. The methods' agreement is therefore also counted without it."], "members": [{"member": "Cl", "note": "Its own record lists a doubt.", "r²SCAN+rVV10": -0.47, "HSE06-D3(BJ)": -0.59, "rev-vdW-DF2": -0.47, "RPBE": 0.1}, {"member": "I", "r²SCAN+rVV10": -0.83, "HSE06-D3(BJ)": -1.12, "rev-vdW-DF2": -0.88, "RPBE": 0.02}, {"member": "NEt₂", "note": "Its own record lists a doubt.", "r²SCAN+rVV10": -1.79, "HSE06-D3(BJ)": -1.95, "rev-vdW-DF2": -1.7, "RPBE": 0.72}, {"member": "NHtBu", "note": "Its own record lists a doubt.", "r²SCAN+rVV10": -1.99, "HSE06-D3(BJ)": -2.2, "rev-vdW-DF2": -1.89, "RPBE": 0.4}], "agreement": {"margin": 0.03, "all methods but RPBE": {"on_each_member's_sign": {"agree": 4, "disagree": 0}, "on_each_pair's_order": {"agree": 6, "disagree": 0}}, "all methods": {"on_each_member's_sign": {"agree": 0, "disagree": 3, "too_close_to_tell": 1}, "on_each_pair's_order": {"agree": 2, "disagree": 4}}, "HSE06-D3(BJ) against r²SCAN+rVV10": {"on_each_member's_sign": {"agree": 4, "disagree": 0}, "on_each_pair's_order": {"agree": 6, "disagree": 0}, "mean_difference": -0.195, "mean_absolute_difference_as_percent_of_the_mean_size": 15.4, "mean_absolute_difference_in_changes_between_members_as_percent_of_their_mean_size": 10.1}, "rev-vdW-DF2 against r²SCAN+rVV10": {"on_each_member's_sign": {"agree": 4, "disagree": 0}, "on_each_pair's_order": {"agree": 6, "disagree": 0}, "mean_difference": 0.035, "mean_absolute_difference_as_percent_of_the_mean_size": 4.7, "mean_absolute_difference_in_changes_between_members_as_percent_of_their_mean_size": 9.8}, "RPBE against r²SCAN+rVV10": {"on_each_member's_sign": {"agree": 0, "disagree": 3, "too_close_to_tell": 1}, "on_each_pair's_order": {"agree": 2, "disagree": 4}, "mean_difference": 1.58, "mean_absolute_difference_as_percent_of_the_mean_size": 124.4, "mean_absolute_difference_in_changes_between_members_as_percent_of_their_mean_size": 133.3}}}, {"quantity": "the reaction energy, in eV", "methods_and_checks": ["Plane-wave PAW DFT on slabs in VASP 6.6.1, with no zero-point terms. A learned potential proposed the structures, r²SCAN+rVV10 converged them, and any other method is a single point on those. This sort of step missed our check against measurements. Against 2 measured activation energies of water's and methanol's sticking on Si(001), with zero-point terms added, r²SCAN+rVV10 was off by 0.45 eV on average (123% of their mean size), and too low in each. On the same structures the error was 0.27 eV (74%) in HSE06-D3(BJ), 0.33 eV (92%) in rev-vdW-DF2, 0.15 eV (40%) in RPBE. An apparent activation energy of sticking is only a rough measure of the saddle's energy from the gas. No precursor was checked. These checks, and any counts of repeated searches, are from calculations in our DFT code, another code. On our DFT code's structures for 81 cases, VASP's barriers and energies differed from that code's by a mean 0.016 eV in r²SCAN+rVV10 (1.4% of their mean size), by 0.009 eV or less in HSE06-D3(BJ) and RPBE (under 1%), and by 0.031 eV in rev-vdW-DF2 (3%). In the 38 quickest of 64 cases that were repeated whole, r²SCAN+rVV10's values differed by a median 0.013 eV (1%). But three of those searches ended with another path or site, and had values up to fourfold, or 1.5 eV, apart. RPBE has no dispersion term, so can put a state that dispersion binds, as it does a large adsorbed molecule, far too high. The methods' agreement is therefore also counted without it."], "members": [{"member": "Cl", "note": "Its own record lists a doubt.", "r²SCAN+rVV10": -2.41, "HSE06-D3(BJ)": -2.55, "rev-vdW-DF2": -2.26, "RPBE": -1.55}, {"member": "I", "r²SCAN+rVV10": -3.03, "HSE06-D3(BJ)": -3.34, "rev-vdW-DF2": -2.93, "RPBE": -1.89}, {"member": "NEt₂", "note": "Its own record lists a doubt.", "r²SCAN+rVV10": -3.0, "HSE06-D3(BJ)": -3.11, "rev-vdW-DF2": -2.8, "RPBE": -0.76}, {"member": "NHtBu", "note": "Its own record lists a doubt.", "r²SCAN+rVV10": -3.1, "HSE06-D3(BJ)": -3.29, "rev-vdW-DF2": -2.89, "RPBE": -1.01}], "agreement": {"margin": 0.03, "all methods but RPBE": {"on_each_member's_sign": {"agree": 4, "disagree": 0}, "on_each_pair's_order": {"agree": 4, "disagree": 1, "too_close_to_tell": 1}}, "all methods": {"on_each_member's_sign": {"agree": 4, "disagree": 0}, "on_each_pair's_order": {"agree": 2, "disagree": 3, "too_close_to_tell": 1}}, "HSE06-D3(BJ) against r²SCAN+rVV10": {"on_each_member's_sign": {"agree": 4, "disagree": 0}, "on_each_pair's_order": {"agree": 4, "disagree": 1, "too_close_to_tell": 1}, "mean_difference": -0.187, "mean_absolute_difference_as_percent_of_the_mean_size": 6.5, "mean_absolute_difference_in_changes_between_members_as_percent_of_their_mean_size": 31.0}, "rev-vdW-DF2 against r²SCAN+rVV10": {"on_each_member's_sign": {"agree": 4, "disagree": 0}, "on_each_pair's_order": {"agree": 4, "disagree": 1, "too_close_to_tell": 1}, "mean_difference": 0.165, "mean_absolute_difference_as_percent_of_the_mean_size": 5.7, "mean_absolute_difference_in_changes_between_members_as_percent_of_their_mean_size": 18.1}, "RPBE against r²SCAN+rVV10": {"on_each_member's_sign": {"agree": 4, "disagree": 0}, "on_each_pair's_order": {"agree": 2, "disagree": 3, "too_close_to_tell": 1}, "mean_difference": 1.58, "mean_absolute_difference_as_percent_of_the_mean_size": 54.9, "mean_absolute_difference_in_changes_between_members_as_percent_of_their_mean_size": 242.4}}}]}